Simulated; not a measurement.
{"film": "amorphous MgSiO₃", "guest": "Pt", "method": "Plane-wave PAW DFT in our DFT code, at Γ, in fixed periodic cells with one added atom of the guest. Many starts were proposed by a learned potential, and r²SCAN found every structure here, with a cutoff of 330 eV, coarse grids and a held total spin. Energies are single points at those structures, with a free spin and the program's search for lower electronic states, in r²SCAN, r²SCAN+rVV10 and PBEsol at 570 eV, and in HSE06 and DD-PBE0 at 510 eV. (The cutoffs are smooth, and the program's warnings quote their upper ends, 10% higher.) Another method may prefer another site, spin or path than r²SCAN's. DD-PBE0 is PBE0 with 1/ε∞ of exact exchange, here 0.4. A full shell with a wide gap was tested for a magnetic state only in r²SCAN. There is no spin–orbit coupling, and no thermal or zero-point term. A cell's highest filled and lowest empty Kohn–Sham levels are given where they lie at the guest, shifted for its images, which can put them outside the gap.", "cells": "The film is modelled by 5 periodic cells, with no surface, which were chosen from 8 for a low energy and a wide gap. They were quenched from the melt, with springs to keep hot anions from pairing: 5 by the learned potential NEP89, under 1 GPa, at a median of about 9 K/ps. The learned potential PET-MAD-S 1.6 then annealed each briefly and kept whichever of 210 or more local disturbances lowered it, and r²SCAN+rVV10 relaxed it to zero stress. This record uses 2 of them.", "check_against_measurements": "We found no measured energy of solution or charge level to check these against. Ten ions' bonds in silica, two silicate glasses and As₂Se₃ were a mean of 3.7% from those in X-ray absorption, and mostly too long, which missed our mark of 3%. The measured ions have compensating charges nearby, which these lack, and six are in a glass of another composition.", "known_errors": "Cells scatter by a median 0.14 eV, and in 10 trials another seed's first search moved the stablest energy by a mean of 0.15 eV (each about 6% of a typical one), and at worst by 0.65 eV. In cells four times as large, 9 energies at charge +1 moved by a mean of 0.02 eV (about 1%), 16 at +2 by 0.10 eV (2%), and 10 at higher charges by 0.25 eV (5%), and at worst by 0.53 eV. About a tenth of charged sites have a potential that is centred away from the guest, and can be further off. VASP's r²SCAN, at the same structures, differed from 21 energies of solution by a mean of 0.04 eV (1.5%). A search twice as hard found a site over 0.1 eV lower for 16 of 81 charges, and ended that much higher for 3. Real films have rarer and deeper sites, and other defects, than a few small cells do, and their density may differ.", "film_alone": {"atoms_in_a_cell": {"Mg": 22, "O": 66, "Si": 22}, "density_g_per_cm3": 2.81, "r²SCAN_permittivity_at_Γ_as_a_median_of_three_cells": {"static": 7.14, "optical": 2.53}, "gap_at_Γ_eV": {"r²SCAN": 4.49, "r²SCAN+rVV10": 4.39, "PBEsol": 3.8, "HSE06": 5.57, "DD-PBE0": 7.84}}, "definitions": "An energy of solution is that of moving one atom from its own crystal (fcc Pt, relaxed in each semilocal method on a dense mesh), or from the vacuum, to the lowest site found in a cell. Any electrons go to or from the middle of that method's gap. A real contact sets another Fermi level, and each eV higher adds the charge × 1 eV, so a negative energy needn't mean that the metal dissolves. A charge is the whole cell's, and needn't be the guest's oxidation state. Its images are corrected by Kumagai and Oba's scheme. Charges from −1 to +4 were tried. A learned potential relaxed over 100 starts in a cell, in its voids and its bonds, and at each charge r²SCAN relaxed the lowest few and some others. In cell 1 r²SCAN also started from low sites found there for Mn, Mo and Rh. In cell 2 r²SCAN also started from low sites found there for Zn, Al and Mn. The guest replaces no atom, so a slow reaction with the film could end lower. A charge has values only if r²SCAN leaves no loose electron, hole or spin in the film in at least half of the cells, though the film's own bonds may take up or give a pair of electrons. A level under 0 or over the gap lies in a band. Two of the film's atoms count as bonded up to 0.33 Å over their covalent radii's sum, unless both are Si, Ge, B or P and they share two or more N, O or C neighbours. A bond is listed as broken or made only if their distance also changes by over 0.5 Å, and a metal's contacts with metals, Si or Ge aren't listed.", "stablest_charge_at_mid-gap": {"r²SCAN": "0", "r²SCAN+rVV10": "0", "PBEsol": "0", "HSE06": "0", "DD-PBE0": "+2"}, "its_mean_energy_of_solution_eV": {"from_its_crystal": {"r²SCAN": 2.16, "r²SCAN+rVV10": 2.15, "PBEsol": 2.36}, "from_the_free_atom": {"r²SCAN": -3.51, "r²SCAN+rVV10": -3.96, "PBEsol": -4.05, "HSE06": -2.79, "DD-PBE0": -2.76}}, "references'_moments_μB": {"the_free_atom": 2.0}, "mean_charge_levels_over_the_valence_edge_eV": {"r²SCAN": {"+4/+3": -1.21, "+3/+2": -0.33, "+2/0": 1.68, "0/−1": 3.5}, "r²SCAN+rVV10": {"+4/+3": -1.14, "+3/+2": -0.33, "+2/0": 1.67, "0/−1": 3.48}, "PBEsol": {"+4/+3": -1.1, "+3/+2": -0.46, "+2/0": 1.49, "0/−1": 3.4}, "HSE06": {"+4/+3": -0.51, "+3/+2": 0.31, "+2/0": 2.61, "0/−1": 4.51}, "DD-PBE0": {"+4/+3": 0.64, "+3/+2": 1.49, "+2/0": 4.01, "0/−1": 5.93}}, "methods_agree_on": {"the_stablest_charge": false, "the_sign_from_its_crystal": true, "the_sign_from_the_free_atom": true}, "by_charge": {"−1": {"mean_from_its_crystal_eV": {"r²SCAN": 3.41, "r²SCAN+rVV10": 3.43, "PBEsol": 3.87}, "mean_from_the_free_atom_eV": {"r²SCAN": -2.26, "r²SCAN+rVV10": -2.68, "PBEsol": -2.55, "HSE06": -1.06, "DD-PBE0": -0.56}, "r²SCAN_lowest_sites": {"cell 1": {"from_its_crystal_eV": 3.5, "charge_correction_in_that_eV": 0.26, "film's_bonds_changed": {"broken": {"Mg–O": 1}, "made": {"Mg–O": 2}}, "neighbours_Å": "O 2.18, Mg 2.54, Mg 2.68, Mg 3.20", "guest's_Bader_charge_e": -0.9, "cell's_moment_μB": 1.0, "guest's_Hirshfeld_moment_μB": 0.64, "highest_filled_level": {"over_the_film's_valence_edge_eV": 2.41, "share_on_the_guest": 0.51}, "lowest_empty_level": {"over_the_film's_valence_edge_eV": 4.14, "share_on_the_guest": 0.57}, "atoms_within_3.6_Å_of_the_guest_xyz": "O -0.59 0.05 -2.10; Mg -0.36 2.51 0.14; Mg -1.82 -0.18 1.96; Mg -2.22 -1.30 -1.41; O 2.80 1.04 0.61; O -0.90 -1.87 2.27; Si -1.65 1.29 -2.41; Mg 1.15 -1.72 2.45; O 1.62 -2.76 -0.83; O -1.42 2.61 -1.51; O -3.30 -0.67 0.47; O -0.78 -3.00 -1.55; Mg 1.13 0.00 -3.29; O 1.10 3.02 1.38; O 1.81 0.05 3.04"}, "cell 2": {"from_its_crystal_eV": 3.31, "charge_correction_in_that_eV": 0.26, "film's_bonds_changed": {"broken": {"Mg–O": 1}}, "neighbours_Å": "O 2.34, Mg 2.59, Mg 2.61, Mg 2.72", "guest's_Bader_charge_e": -0.85, "cell's_moment_μB": 1.0, "guest's_Hirshfeld_moment_μB": 0.74, "highest_filled_level": {"over_the_film's_valence_edge_eV": 1.9, "share_on_the_guest": 0.55}, "lowest_empty_level": {"over_the_film's_valence_edge_eV": 3.63, "share_on_the_guest": 0.67}, "atoms_within_3.6_Å_of_the_guest_xyz": "O -0.67 -2.05 -0.92; Mg -0.66 -0.66 2.42; Mg 2.15 -1.42 0.40; Mg -1.06 -0.72 -2.40; O 1.49 0.84 -2.20; O -2.21 1.90 1.17; Si -0.09 -3.14 0.13; O 1.24 -0.71 2.81; O -0.71 -2.71 1.60; O -2.89 0.86 -1.28; Si 2.24 -0.53 -2.61; O 0.89 -1.36 -3.08; O 2.97 -1.22 -1.37; Si -2.78 2.21 -0.36"}}}, "0": {"mean_from_its_crystal_eV": {"r²SCAN": 2.16, "r²SCAN+rVV10": 2.15, "PBEsol": 2.36}, "mean_from_the_free_atom_eV": {"r²SCAN": -3.51, "r²SCAN+rVV10": -3.96, "PBEsol": -4.05, "HSE06": -2.79, "DD-PBE0": -2.58}, "r²SCAN_lowest_sites": {"cell 1": {"from_its_crystal_eV": 1.75, "film's_bonds_changed": {"broken": {"Mg–O": 5}, "made": {"Mg–O": 3}}, "neighbours_Å": "O 2.01, O 2.09, Mg 2.62, Mg 2.62, Mg 3.31", "guest's_Bader_charge_e": -0.32, "cell's_moment_μB": 0, "highest_filled_level": {"over_the_film's_valence_edge_eV": 1.35, "share_on_the_guest": 0.71}, "atoms_within_3.6_Å_of_the_guest_xyz": "O -1.67 -0.48 -1.02; O 1.75 0.56 1.00; Mg -0.06 -1.45 2.18; Mg -1.20 2.25 0.60; Mg 3.05 -0.36 -0.20; O 2.32 -0.55 -2.07; Si -2.56 0.75 -1.70; Si 1.70 2.06 1.73; O 0.19 2.58 1.92; Mg 0.56 -0.64 -3.20; O -2.35 2.15 -0.94; O 0.37 1.33 -3.28; O 1.22 -2.83 1.83"}, "cell 2": {"from_its_crystal_eV": 2.56, "film's_bonds_changed": {"broken": {"Mg–O": 8}, "made": {"Mg–O": 6}}, "neighbours_Å": "O 2.03, O 2.10, Mg 3.32", "guest's_Bader_charge_e": -0.15, "cell's_moment_μB": 0, "highest_filled_level": {"over_the_film's_valence_edge_eV": 2.15, "share_on_the_guest": 0.79}, "atoms_within_3.6_Å_of_the_guest_xyz": "O 0.28 -0.66 1.90; O -0.21 0.88 -1.90; Si -0.07 2.39 -1.13; Mg 0.42 1.11 2.77; O 1.41 2.69 -0.40; Si -0.58 -1.97 2.31; O -1.42 2.90 -0.43; O -2.06 -1.94 1.64; Mg -1.49 -2.97 -0.08; Si 2.66 1.95 0.46; Si -1.50 0.59 -2.93; O 2.24 1.55 1.95; O -1.89 -0.96 -2.66; O -0.37 -2.91 -1.74; O 3.38 0.87 -0.51; O -1.29 2.41 2.26; O 0.02 -3.28 1.48"}}}, "+1": {"mean_from_its_crystal_eV": {"r²SCAN": 2.9, "r²SCAN+rVV10": 2.84, "PBEsol": 3.19}, "mean_from_the_free_atom_eV": {"r²SCAN": -2.77, "r²SCAN+rVV10": -3.27, "PBEsol": -3.22, "HSE06": -2.34, "DD-PBE0": -2.44}, "r²SCAN_lowest_sites": {"cell 1": {"from_its_crystal_eV": 2.71, "charge_correction_in_that_eV": 0.16, "film's_bonds_changed": {"broken": {"Mg–O": 1}, "made": {"Mg–O": 2}}, "neighbours_Å": "O 1.95, O 2.00, Mg 3.23", "guest's_Bader_charge_e": 0.35, "cell's_moment_μB": 1.0, "guest's_Hirshfeld_moment_μB": 0.76, "highest_filled_level": {"over_the_film's_valence_edge_eV": 0.41, "share_on_the_guest": 0.74}, "lowest_empty_level": {"over_the_film's_valence_edge_eV": 1.44, "share_on_the_guest": 0.72}, "atoms_within_3.6_Å_of_the_guest_xyz": "O -1.60 -0.51 -0.98; O 1.74 0.56 0.82; Si -2.45 0.74 -1.74; Si 1.76 2.09 1.53; Mg 3.13 -0.45 -0.28; O 0.27 2.70 1.66; Mg -1.19 2.99 0.35; O 2.39 -0.57 -2.15; O -2.29 2.14 -1.01; Mg 0.64 -0.59 -3.26; O 0.86 -3.31 -0.55; O 1.09 -0.53 3.36"}, "cell 2": {"from_its_crystal_eV": 3.09, "charge_correction_in_that_eV": 0.09, "film's_bonds_changed": {"broken": {"Mg–O": 8}, "made": {"Mg–O": 6}}, "neighbours_Å": "O 1.94, O 2.06, Mg 3.32", "guest's_Bader_charge_e": 0.41, "cell's_moment_μB": 1.0, "guest's_Hirshfeld_moment_μB": 0.78, "highest_filled_level": {"over_the_film's_valence_edge_eV": 0.06, "share_on_the_guest": 0.69}, "lowest_empty_level": {"over_the_film's_valence_edge_eV": 1.12, "share_on_the_guest": 0.74}, "atoms_within_3.6_Å_of_the_guest_xyz": "O 0.18 -0.58 1.84; O -0.28 1.00 -1.77; Si -0.11 2.61 -1.21; Si -0.66 -1.93 2.29; Mg 0.38 1.21 2.83; O 1.34 2.76 -0.42; O -2.12 -1.85 1.59; Mg -1.54 -2.94 -0.13; O 2.17 1.63 1.92; O -0.40 -2.81 -1.76; O -1.89 -0.85 -2.63; O -1.44 3.00 -0.45; Si 2.62 2.06 0.45; Si -1.53 0.70 -2.92; O 3.31 0.96 -0.53; O -0.03 -3.19 1.44; O -1.32 2.42 2.20"}}}, "+2": {"mean_from_its_crystal_eV": {"r²SCAN": 3.29, "r²SCAN+rVV10": 3.2, "PBEsol": 3.19}, "mean_from_the_free_atom_eV": {"r²SCAN": -2.38, "r²SCAN+rVV10": -2.91, "PBEsol": -3.23, "HSE06": -2.44, "DD-PBE0": -2.76}, "r²SCAN_lowest_sites": {"cell 1": {"from_its_crystal_eV": 3.71, "charge_correction_in_that_eV": 0.67, "film's_bonds_changed": {"broken": {"Mg–O": 3}, "made": {"Mg–O": 5}}, "neighbours_Å": "O 2.04, O 2.05, O 2.10, O 2.13", "guest's_Bader_charge_e": 0.78, "cell's_moment_μB": 0, "highest_filled_level": {"over_the_film's_valence_edge_eV": -0.03, "share_on_the_guest": 0.66}, "lowest_empty_level": {"over_the_film's_valence_edge_eV": 2.79, "share_on_the_guest": 0.55}, "atoms_within_3.6_Å_of_the_guest_xyz": "O -1.70 0.83 -0.76; O -0.75 -1.38 -1.33; O 0.50 1.58 1.28; O 1.92 -0.47 0.81; Mg -1.23 2.31 0.61; Si 2.03 1.04 1.49; Si -2.04 -0.43 -1.78; O 0.70 0.37 -3.19; Mg 0.64 -1.61 -2.86"}, "cell 2": {"from_its_crystal_eV": 2.86, "charge_correction_in_that_eV": 0.4, "film's_bonds_changed": {"broken": {"Mg–O": 22, "Si–O": 1}, "made": {"Mg–O": 19, "Si–O": 1}}, "neighbours_Å": "O 1.99, O 2.03, O 2.06, O 2.16", "guest's_Bader_charge_e": 0.91, "cell's_moment_μB": 0, "highest_filled_level": {"over_the_film's_valence_edge_eV": 0.17, "share_on_the_guest": 0.65}, "lowest_empty_level": {"over_the_film's_valence_edge_eV": 2.84, "share_on_the_guest": 0.55}, "atoms_within_3.6_Å_of_the_guest_xyz": "O 0.49 1.18 1.53; O -0.52 -1.45 -1.32; O 0.32 1.43 -1.45; O -0.65 -1.72 1.13; Si -0.64 -2.67 -0.27; Mg -1.36 0.00 -2.45; Si 1.94 0.77 2.15; O 2.41 -0.78 1.81; O -2.66 1.63 -1.22; O 0.69 -0.66 -3.34; Mg -0.54 1.07 3.36; Si 1.20 2.58 -2.20; Si -0.75 -2.21 2.74"}}}, "+3": {"mean_from_its_crystal_eV": {"r²SCAN": 5.86, "r²SCAN+rVV10": 5.72, "PBEsol": 5.55}, "mean_from_the_free_atom_eV": {"r²SCAN": 0.19, "r²SCAN+rVV10": -0.39, "PBEsol": -0.87, "HSE06": 0.03, "DD-PBE0": -0.33}, "r²SCAN_lowest_sites": {"cell 1": {"from_its_crystal_eV": 6.52, "charge_correction_in_that_eV": 1.76, "film's_bonds_changed": {"broken": {"Mg–O": 3}, "made": {"Mg–O": 7}}, "neighbours_Å": "O 1.94, O 1.99, O 2.02, O 2.09", "guest's_Bader_charge_e": 1.19, "cell's_moment_μB": 1.0, "guest's_Hirshfeld_moment_μB": 0.59, "lowest_empty_level": {"over_the_film's_valence_edge_eV": -0.96, "share_on_the_guest": 0.56}, "atoms_within_3.6_Å_of_the_guest_xyz": "O -0.68 -1.32 -1.23; O 0.51 1.52 1.18; O -1.71 0.81 -0.69; O 1.88 -0.50 0.77; Si -2.07 -0.44 -1.72; Si 2.05 0.98 1.51; Mg -1.29 2.40 0.72; O 0.68 0.31 -3.12; Mg 0.71 -1.70 -2.96"}, "cell 2": {"from_its_crystal_eV": 5.2, "charge_correction_in_that_eV": 1.34, "film's_bonds_changed": {"broken": {"Mg–O": 23, "Si–O": 1}, "made": {"Mg–O": 20, "Si–O": 1}}, "neighbours_Å": "O 1.90, O 1.93, O 1.99, O 2.21", "guest's_Bader_charge_e": 1.28, "cell's_moment_μB": 1.0, "guest's_Hirshfeld_moment_μB": 0.52, "highest_filled_level": {"over_the_film's_valence_edge_eV": -1.27, "share_on_the_guest": 0.53}, "lowest_empty_level": {"over_the_film's_valence_edge_eV": -0.5, "share_on_the_guest": 0.5}, "atoms_within_3.6_Å_of_the_guest_xyz": "O 0.41 0.97 1.58; O 0.36 1.39 -1.30; O -0.51 -1.47 -1.23; O -0.67 -1.76 1.16; Si -0.68 -2.74 -0.21; Si 1.92 0.63 2.24; Mg -1.56 -0.48 -2.67; O 2.34 -0.91 1.90; O -2.72 1.53 -1.17; O 0.64 -0.79 -3.31; Si 1.21 2.51 -2.17"}}}, "+4": {"mean_from_its_crystal_eV": {"r²SCAN": 9.31, "r²SCAN+rVV10": 9.06, "PBEsol": 8.54}, "mean_from_the_free_atom_eV": {"r²SCAN": 3.65, "r²SCAN+rVV10": 2.95, "PBEsol": 2.13, "HSE06": 3.33, "DD-PBE0": 2.94}, "r²SCAN_lowest_sites": {"cell 1": {"from_its_crystal_eV": 9.67, "charge_correction_in_that_eV": 3.64, "film's_bonds_changed": {"broken": {"Mg–O": 7}, "made": {"Mg–O": 6}}, "neighbours_Å": "O 1.97, O 2.01, O 2.04, O 2.05, O 2.05, O 2.09", "guest's_Bader_charge_e": 1.66, "cell's_moment_μB": 0, "lowest_empty_level": {"over_the_film's_valence_edge_eV": 0.12, "share_on_the_guest": 0.5}, "atoms_within_3.6_Å_of_the_guest_xyz": "O 0.88 1.72 -0.39; O 1.62 -0.93 -0.74; O -0.99 -0.10 -1.78; O -0.35 -2.01 0.16; O -1.59 1.01 0.81; O 1.08 -0.08 1.79; Si 0.84 -2.39 -0.95; Mg 2.69 1.03 0.44; Si -0.15 -0.84 -3.01; Si -0.01 3.07 -0.65; Mg -0.36 0.43 3.17; Si -1.61 2.49 1.65; Si 2.37 -1.12 2.20; O 0.33 -2.36 -2.47; Si -1.65 -2.94 0.78; O -2.65 -1.88 1.41"}, "cell 2": {"from_its_crystal_eV": 8.96, "charge_correction_in_that_eV": 3.61, "film's_bonds_changed": {"broken": {"Mg–O": 13}, "made": {"Mg–O": 9}}, "neighbours_Å": "O 1.96, O 2.02, O 2.02, O 2.04, O 2.11, O 2.11", "guest's_Bader_charge_e": 1.63, "cell's_moment_μB": 0, "lowest_empty_level": {"over_the_film's_valence_edge_eV": 0.17, "share_on_the_guest": 0.48}, "atoms_within_3.6_Å_of_the_guest_xyz": "O -1.65 -0.54 0.92; O 0.69 -1.10 1.55; O 0.04 1.73 1.06; O 0.22 -1.80 -0.95; O 1.81 0.41 -0.99; O -1.55 1.11 -0.91; Si -2.65 0.51 0.15; Mg 2.19 -1.69 -1.56; Si -0.83 -3.03 -0.52; Mg -0.13 0.89 3.12; Si 2.25 -1.45 1.85; Si 0.73 3.19 0.56; Mg -1.31 -1.92 2.41; Mg 3.08 1.23 0.49; Si 2.13 1.03 -2.53; O 2.88 0.07 2.12"}}}}, "doubts": ["Some of these results are doubtful; see the notes after them."], "notes_on_the_results": {"doubts": ["At charge 0 in cell 2, the film ends 0.34 eV lower in r²SCAN once the guest is taken out again, and that gain isn't counted.", "At charge +1 in cell 2, the film ends 0.34 eV lower in r²SCAN once the guest is taken out again, and that gain isn't counted."]}, "run_times": ["the guest's starting places, by geometry alone, 2 runs: 9 to 10 s each on 4 vCPUs (AMD EPYC 9755).", "relaxations with a learned potential, and not DFT, 24 runs (111 atoms): 7 to 40 s each on one shared H100.", "relaxations at each charge, in r²SCAN at the searches' cutoff, in our DFT code, 2 runs (111 atoms): 233 to 235 s each on one H100.", "relaxations at each charge, in r²SCAN at the searches' cutoff, in our DFT code, 13 runs (111 atoms): 392 to 1,240 s each on 4 vCPUs (AMD EPYC 9755).", "relaxations of the film with the guest taken out, in r²SCAN at the searches' cutoff, in our DFT code, 7 runs (110 atoms): 56 to 905 s each on 4 vCPUs (AMD EPYC 9755).", "single points in r²SCAN, with the search for lower states, in our DFT code, 7 runs (110 atoms): 45 to 211 s each on 8 vCPUs (AMD EPYC 9755).", "single points in r²SCAN, then r²SCAN+rVV10, then PBEsol, with the search for lower states, in our DFT code, 14 runs (110 to 111 atoms): 44 to 322 s each on 8 vCPUs (AMD EPYC, AMD EPYC 9755).", "single points in HSE06, then DD-PBE0, with the search for lower states, in our DFT code, 2 runs (110 atoms): 12 s each on one H200.", "single points in HSE06, then DD-PBE0, with the search for lower states, in our DFT code, 12 runs (111 atoms): 28 to 45 s each on one H100.", "the free atom in r²SCAN, in our DFT code (1 atoms): 597 s on 8 vCPUs (Intel Xeon).", "the free atom in r²SCAN+rVV10, in our DFT code (1 atoms): 1,055 s on 8 vCPUs (Intel Xeon).", "the free atom in PBEsol, in our DFT code (1 atoms): 42 s on 8 vCPUs (AMD EPYC).", "the free atom in HSE06, in our DFT code (1 atoms): 280 s on 8 vCPUs (Intel Xeon).", "the free atom in DD-PBE0, in our DFT code (1 atoms): 222 s on 8 vCPUs (AMD EPYC 9755).", "the guest's own crystal, relaxed in r²SCAN, in our DFT code (1 atoms): 18 s on 8 vCPUs (Intel Xeon).", "the guest's own crystal, relaxed in r²SCAN+rVV10, in our DFT code (1 atoms): 19 s on 8 vCPUs (Intel Xeon).", "the guest's own crystal, relaxed in PBEsol, in our DFT code (1 atoms): 13 s on 8 vCPUs (Intel Xeon)."]}